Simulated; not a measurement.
{"material": "amorphous Hf₀.₇Ti₀.₃O₁.₄₅N₀.₃₆ on monolayer WSe₂", "family": "amorphous insulators on monolayer channels", "design": {"channel": "WSe2", "host": "Hf", "guest": "Ti", "share": 0.3, "nitrogen": 0.2}, "what": "one periodic stack of amorphous Hf₀.₇Ti₀.₃O₁.₄₅N₀.₃₆ and monolayer WSe₂, with two interfaces", "formula": "Hf30Ti13W12H8N16O66Se24", "method": "A stack is periodic, with one perfect trigonal prismatic sheet of 12 formula units between the two faces of a film of the insulator. The film was melted and quenched alone by the learned potential PET-MAD, with every mass set to 25 u, and four hydrogens on each face, which extra anions balance (two H₂O in an oxide). Restraints kept it within 21 Å, the anions apart, and each hydrogen on an anion near its face. That potential, with D3's dispersion, laid the sheet on the film and set the stack's height. Then r²SCAN+rVV10 relaxed its atoms for up to about eight steps at Γ, and r²SCAN at one other k-point lined up the sheet and the film's middle by the potentials at their atoms. The insulator's edges are medians over 6 cells of the glass alone, which PET-MAD quenched and r²SCAN relaxed. They are from PBE0 with 1/ε∞ of exact exchange, in one snapshot of PET-MAD's zero-point and 300 K vibrations. The sheet is cut from the 2H crystal, as r²SCAN+rVV10 relaxes that. Its edges are the free sheet's in HSE06, each moved as spin–orbit coupling moves r²SCAN's. The code is our DFT code, but for the crystal, the spin–orbit shifts and the glass's ε∞, which are VASP's.", "check_against_measurements": {"summary": "This method failed its check, against 20 barriers for holes by photoemission on MoS₂ and WS₂ of one or more layers. A change of insulator was 1.31 eV off (root mean square), where 0.5 was allowed and predicting no change gives 1.28. The values were 1.0 eV off, and the worst, one each of TiO₂ and ZnO, 2.5 eV. Three changes of channel on silica were 0.95 eV off, against 0.57. Six conduction edges by internal photoemission were from 0.4 eV too low to 1.4 eV too high. These figures are from before hydrogen was tethered to the anions in the melt. The channel's gap, which the barrier for electrons subtracts, is unchecked, as are the density, the permittivity and the bonds.", "properties": {}}, "caveats": ["The barriers rest on the dipoles of the film's faces, which the potential and the assumed amount of hydrogen set, and the standard errors leave that out. The potential feels no long-range field, and nothing keeps a film unpolarised. So a stack's barriers are for the film's middle, between faces whose own can differ by 2 eV. An insulator that is grown on a sheet may meet it quite differently, and its screening of the sheet's gap isn't included.", "A stack has a gap if r²SCAN gives it over 0.3 eV at its one k-point. The others are averaged in, and the mean is unsound if they are the majority.", "By our own rule, a cell is partly crystallised if its cations' strongest Bragg peak is over half a perfect crystal's. Glassy ones have 0.15 to 0.4 of it, and some lie between.", "The hybrid's gaps of these glasses can miss those of real films by about 2 eV either way. Silica's is 9.9 eV against a measured 8.9 (Afanas'ev and Stesmans, 2000).", "The quick quench leaves defects in some films, such as molecules of water, or silicon with under four anions."], "this_stack": {"electron_barrier_ev": 0.93, "hole_barrier_ev": 1.405, "r2scan_gap_at_one_k_point_ev": 1.879}, "mean_of_all_stacks": {"electron_barrier_ev": 0.679, "hole_barrier_ev": 1.654, "percent_with_a_gap": 100.0}, "partly_crystallised": false, "strongest_bragg_peak_of_the_cations": 0.272, "closest_pair_across_without_hydrogen": {"atoms": "Se–O", "angstrom": 3.06}, "hydrogens_on_no_anion": 0, "oxygens_with_two_or_more_hydrogens": 0, "quench_ps": 13.8, "structure_from_learned_potential": {"lattice_angstrom": [[11.424, 0.0, 0.0], [-5.712, 9.894, 0.0], [0.0, 0.0, 26.52]], "sites_fractional": [["W", 0.1769, 0.6698, 0.062], ["Se", 0.8437, 0.3364, 0.9995], ["Se", 0.8435, 0.3373, 0.1251], ["W", 0.3455, 0.0035, 0.0619], ["Se", 0.0102, 0.6698, 0.9991], ["Se", 0.0101, 0.6703, 0.1247], ["W", 0.1774, 0.1708, 0.0626], ["Se", 0.8433, 0.8372, 0.9994], ["Se", 0.8425, 0.8353, 0.1242], ["W", 0.3435, 0.5041, 0.0626], ["Se", 0.0103, 0.1702, 0.0004], ["Se", 0.0102, 0.1701, 0.125], ["W", 0.5101, 0.8372, 0.0625], ["Se", 0.1772, 0.5029, 0.9994], ["Se", 0.1767, 0.5039, 0.1252], ["W", 0.512, 0.337, 0.0625], ["Se", 0.1772, 0.0041, 0.9996], ["Se", 0.1782, 0.003, 0.1235], ["W", 0.6765, 0.6693, 0.0619], ["Se", 0.3453, 0.3376, 0.0009], ["Se", 0.3442, 0.3372, 0.1251], ["W", 0.8428, 0.003, 0.0625], ["Se", 0.5104, 0.6707, 0.0], ["Se", 0.5106, 0.6704, 0.125], ["W", 0.677, 0.1703, 0.0624], ["Se", 0.3439, 0.8363, 0.9992], ["Se", 0.343, 0.8363, 0.125], ["W", 0.8435, 0.5033, 0.062], ["Se", 0.5115, 0.1706, 0.9993], ["Se", 0.5104, 0.1699, 0.1252], ["W", 0.0095, 0.8357, 0.0618], ["Se", 0.6773, 0.5033, 0.999], ["Se", 0.6776, 0.5041, 0.125], ["W", 0.0103, 0.3375, 0.0625], ["Se", 0.6773, 0.0036, 0.9996], ["Se", 0.6767, 0.0036, 0.1253], ["Hf", 0.5935, 0.6037, 0.8287], ["O", 0.3411, 0.6351, 0.4971], ["O", 0.7995, 0.4817, 0.6871], ["O", 0.0916, 0.522, 0.7098], ["O", 0.7796, 0.7777, 0.8169], ["Hf", 0.8833, 0.4139, 0.372], ["O", 0.1317, 0.4787, 0.8063], ["O", 0.7839, 0.7819, 0.6998], ["O", 0.0031, 0.5809, 0.3359], ["N", 0.4309, 0.589, 0.8727], ["Ti", 0.4452, 0.0844, 0.3378], ["Hf", 0.2905, 0.2142, 0.5149], ["O", 0.404, 0.3036, 0.4455], ["Hf", 0.4919, 0.111, 0.5675], ["O", 0.9738, 0.9464, 0.7566], ["Hf", 0.7444, 0.3085, 0.6429], ["O", 0.5011, 0.2783, 0.5312], ["O", 0.5752, 0.7341, 0.5743], ["Hf", 0.2472, 0.8058, 0.6045], ["Hf", 0.8278, 0.096, 0.6158], ["Ti", 0.8507, 0.9816, 0.7068], ["O", 0.6447, 0.5855, 0.7543], ["Ti", 0.4715, 0.772, 0.5357], ["N", 0.5521, 0.2787, 0.6246], ["O", 0.0059, 0.9566, 0.2233], ["Hf", 0.7407, 0.1074, 0.3312], ["O", 0.1849, 0.3967, 0.6143], ["O", 0.907, 0.3066, 0.6054], ["Ti", 0.3436, 0.5899, 0.3638], ["O", 0.2191, 0.0357, 0.4138], ["O", 0.1765, 0.1566, 0.5801], ["Ti", 0.7048, 0.7665, 0.3608], ["O", 0.04, 0.6264, 0.6301], ["N", 0.0659, 0.7369, 0.4315], ["O", 0.755, 0.2873, 0.3212], ["O", 0.028, 0.4475, 0.4294], ["N", 0.8003, 0.053, 0.7682], ["O", 0.5274, 0.6917, 0.3719], ["Hf", 0.5117, 0.0033, 0.4422], ["Ti", 0.9614, 0.9827, 0.3934], ["N", 0.6553, 0.1092, 0.6064], ["O", 0.2034, 0.2882, 0.8917], ["Hf", 0.2637, 0.4288, 0.8397], ["N", 0.9783, 0.9903, 0.6442], ["O", 0.7524, 0.7441, 0.2977], ["Hf", 0.0447, 0.33, 0.7373], ["Hf", 0.9336, 0.6498, 0.5715], ["Hf", 0.9011, 0.9303, 0.2834], ["O", 0.5929, 0.9056, 0.4857], ["O", 0.2573, 0.6484, 0.4086], ["Hf", 0.588, 0.321, 0.4598], ["Hf", 0.1447, 0.6312, 0.4746], ["Ti", 0.1885, 0.925, 0.4646], ["O", 0.4689, 0.6451, 0.6889], ["O", 0.7633, 0.6502, 0.6], ["N", 0.5551, 0.0928, 0.7118], ["O", 0.3753, 0.1934, 0.3258], ["O", 0.8881, 0.0427, 0.4506], ["Hf", 0.2884, 0.2353, 0.3826], ["O", 0.3002, 0.4125, 0.3651], ["Hf", 0.8575, 0.6455, 0.4576], ["Ti", 0.7103, 0.1553, 0.7533], ["O", 0.5098, 0.1645, 0.4038], ["N", 0.8656, 0.2289, 0.5004], ["Hf", 0.1507, 0.225, 0.6508], ["O", 0.881, 0.2292, 0.3832], ["Hf", 0.2606, 0.468, 0.5461], ["Hf", 0.2726, 0.5796, 0.6646], ["O", 0.6018, 0.1578, 0.4914], ["O", 0.7623, 0.4524, 0.4164], ["O", 0.3091, 0.6424, 0.59], ["N", 0.9695, 0.1765, 0.6826], ["Hf", 0.447, 0.4649, 0.7167], ["O", 0.0826, 0.8576, 0.6043], ["N", 0.2389, 0.3855, 0.7075], ["O", 0.1469, 0.7419, 0.536], ["Hf", 0.6941, 0.4288, 0.7732], ["O", 0.7878, 0.4346, 0.5799], ["O", 0.0316, 0.9532, 0.3359], ["Ti", 0.9777, 0.5971, 0.6976], ["Hf", 0.5939, 0.4502, 0.5772], ["O", 0.7019, 0.268, 0.7986], ["O", 0.3203, 0.0458, 0.5176], ["O", 0.8245, 0.7734, 0.4115], ["N", 0.558, 0.0684, 0.2806], ["O", 0.1801, 0.3107, 0.4904], ["Hf", 0.0127, 0.2656, 0.4445], ["Hf", 0.6462, 0.7132, 0.6419], ["O", 0.8838, 0.6005, 0.7707], ["O", 0.5784, 0.997, 0.3736], ["N", 0.8098, 0.9575, 0.3536], ["O", 0.5357, 0.5032, 0.6437], ["O", 0.0814, 0.2384, 0.7983], ["N", 0.3284, 0.7785, 0.6707], ["O", 0.0881, 0.4702, 0.528], ["Ti", 0.908, 0.3748, 0.5408], ["Hf", 0.9402, 0.0483, 0.8127], ["Ti", 0.8496, 0.7451, 0.7582], ["Ti", 0.7799, 0.0384, 0.4997], ["N", 0.8456, 0.9969, 0.5556], ["Hf", 0.4323, 0.162, 0.6813], ["Hf", 0.516, 0.9468, 0.659], ["O", 0.6449, 0.47, 0.8404], ["O", 0.3047, 0.9191, 0.3384], ["O", 0.9273, 0.5432, 0.5051], ["O", 0.0884, 0.1718, 0.3941], ["Hf", 0.1781, 0.7268, 0.36], ["O", 0.4352, 0.8956, 0.5652], ["O", 0.5118, 0.3276, 0.7314], ["O", 0.6754, 0.5107, 0.4976], ["N", 0.6973, 0.9321, 0.6632], ["O", 0.3234, 0.8713, 0.4549], ["O", 0.836, 0.0721, 0.2663], ["O", 0.9196, 0.0312, 0.8861], ["O", 0.9225, 0.7772, 0.5187], ["O", 0.4102, 0.4604, 0.7927], ["O", 0.4019, 0.4138, 0.5519], ["O", 0.2324, 0.1189, 0.6876], ["O", 0.2809, 0.6531, 0.3164], ["Ti", 0.0901, 0.9381, 0.669], ["O", 0.0196, 0.7764, 0.7067], ["O", 0.8377, 0.2883, 0.7132], ["Hf", 0.0067, 0.9644, 0.5606], ["O", 0.1047, 0.0295, 0.495], ["N", 0.3613, 0.0087, 0.6288], ["H", 0.5847, 0.1379, 0.2526], ["H", 0.8469, 0.1119, 0.2334], ["H", 0.0802, 0.975, 0.2014], ["H", 0.501, 0.9748, 0.2652], ["H", 0.152, 0.5693, 0.799], ["H", 0.4381, 0.6353, 0.9062], ["H", 0.9846, 0.1004, 0.9081], ["H", 0.2576, 0.3006, 0.9214]]}, "structure_after_r2scan": {"lattice_angstrom": [[11.424, 0.0, 0.0], [-5.712, 9.894, 0.0], [0.0, 0.0, 26.52]], "sites_fractional": [["W", 0.2001, 0.6474, 0.0638], ["Se", 0.8667, 0.3138, 0.0006], ["Se", 0.8669, 0.3141, 0.1267], ["W", 0.3674, 0.9806, 0.0637], ["Se", 0.0334, 0.6473, 0.0007], ["Se", 0.0332, 0.6472, 0.1267], ["W", 0.2003, 0.1475, 0.0639], ["Se", 0.8665, 0.8139, 0.0003], ["Se", 0.8649, 0.8118, 0.1263], ["W", 0.3664, 0.4808, 0.0637], ["Se", 0.0332, 0.147, 0.0015], ["Se", 0.0331, 0.1479, 0.1265], ["W", 0.5336, 0.8142, 0.0639], ["Se", 0.2, 0.481, 0.0005], ["Se", 0.2001, 0.4809, 0.1268], ["W", 0.534, 0.314, 0.0636], ["Se", 0.2001, 0.9807, 0.0008], ["Se", 0.2005, 0.9803, 0.1263], ["W", 0.7, 0.6465, 0.0633], ["Se", 0.3672, 0.3142, 0.001], ["Se", 0.3672, 0.3144, 0.1267], ["W", 0.8661, 0.9797, 0.0639], ["Se", 0.5335, 0.6476, 0.001], ["Se", 0.5337, 0.647, 0.1266], ["W", 0.7003, 0.1471, 0.0638], ["Se", 0.3671, 0.8139, 0.0007], ["Se", 0.3667, 0.8139, 0.1268], ["W", 0.8666, 0.4805, 0.0636], ["Se", 0.534, 0.1471, 0.0007], ["Se", 0.5338, 0.1474, 0.1267], ["W", 0.0326, 0.8136, 0.0637], ["Se", 0.7003, 0.4801, 0.0003], ["Se", 0.7002, 0.4805, 0.1267], ["W", 0.0337, 0.3148, 0.0637], ["Se", 0.7001, 0.9803, 0.0007], ["Se", 0.7003, 0.9806, 0.127], ["Hf", 0.5762, 0.6038, 0.8303], ["O", 0.3383, 0.6423, 0.4967], ["O", 0.8001, 0.4929, 0.6896], ["O", 0.0822, 0.5288, 0.7092], ["O", 0.7543, 0.7815, 0.8208], ["Hf", 0.8749, 0.4154, 0.3719], ["O", 0.1208, 0.4832, 0.8064], ["O", 0.7855, 0.7919, 0.6997], ["O", 0.9954, 0.5791, 0.3343], ["N", 0.4112, 0.5847, 0.8737], ["Ti", 0.4388, 0.0876, 0.3381], ["Hf", 0.2845, 0.2206, 0.5147], ["O", 0.3954, 0.307, 0.4448], ["Hf", 0.4819, 0.1183, 0.5692], ["O", 0.9588, 0.9513, 0.7628], ["Hf", 0.7425, 0.3244, 0.6415], ["O", 0.4936, 0.2855, 0.5317], ["O", 0.5678, 0.7434, 0.576], ["Hf", 0.2378, 0.8099, 0.6031], ["Hf", 0.8215, 0.1092, 0.6157], ["Ti", 0.8542, 0.992, 0.7059], ["O", 0.6325, 0.597, 0.7549], ["Ti", 0.4628, 0.7788, 0.5373], ["N", 0.546, 0.2847, 0.625], ["O", 0.0097, 0.9663, 0.2221], ["Hf", 0.7314, 0.1093, 0.3321], ["O", 0.181, 0.4031, 0.6133], ["O", 0.9, 0.3172, 0.603], ["Ti", 0.3368, 0.5911, 0.3617], ["O", 0.2106, 0.037, 0.4133], ["O", 0.1745, 0.1612, 0.5805], ["Ti", 0.7005, 0.7688, 0.3568], ["O", 0.0307, 0.6301, 0.6279], ["N", 0.0594, 0.7384, 0.4292], ["O", 0.7376, 0.2859, 0.3241], ["O", 0.0225, 0.4518, 0.4286], ["N", 0.8016, 0.0714, 0.7663], ["O", 0.5225, 0.6931, 0.3672], ["Hf", 0.4998, 0.0083, 0.4444], ["Ti", 0.9516, 0.9863, 0.392], ["N", 0.6467, 0.1164, 0.6076], ["O", 0.1917, 0.282, 0.8907], ["Hf", 0.2491, 0.4254, 0.839], ["N", 0.9879, 0.9995, 0.6451], ["O", 0.7548, 0.753, 0.2941], ["Hf", 0.0362, 0.337, 0.7365], ["Hf", 0.9268, 0.6579, 0.5689], ["Hf", 0.8989, 0.9411, 0.2814], ["O", 0.5847, 0.9149, 0.4879], ["O", 0.2536, 0.6515, 0.4069], ["Hf", 0.5799, 0.3254, 0.4602], ["Hf", 0.1406, 0.6375, 0.4729], ["Ti", 0.1781, 0.9272, 0.4648], ["O", 0.463, 0.6517, 0.6876], ["O", 0.7602, 0.664, 0.598], ["N", 0.5402, 0.0871, 0.7132], ["O", 0.3677, 0.194, 0.3249], ["O", 0.8823, 0.0455, 0.4505], ["Hf", 0.2802, 0.2353, 0.382], ["O", 0.2924, 0.4134, 0.3639], ["Hf", 0.8505, 0.649, 0.4553], ["Ti", 0.7022, 0.1629, 0.7512], ["O", 0.4994, 0.1679, 0.4045], ["N", 0.8582, 0.2342, 0.4986], ["Hf", 0.1482, 0.2323, 0.6509], ["O", 0.8789, 0.2339, 0.3815], ["Hf", 0.2543, 0.4746, 0.5448], ["Hf", 0.2664, 0.5858, 0.6635], ["O", 0.5951, 0.1656, 0.4924], ["O", 0.754, 0.4554, 0.4159], ["O", 0.3004, 0.6491, 0.5885], ["N", 0.9662, 0.1839, 0.681], ["Hf", 0.4407, 0.4732, 0.7168], ["O", 0.0748, 0.8602, 0.5993], ["N", 0.231, 0.3948, 0.7074], ["O", 0.1402, 0.745, 0.5341], ["Hf", 0.693, 0.4448, 0.771], ["O", 0.7807, 0.4462, 0.5788], ["O", 0.0308, 0.9706, 0.3336], ["Ti", 0.9817, 0.6167, 0.6959], ["Hf", 0.5868, 0.4587, 0.5768], ["O", 0.7082, 0.2877, 0.7943], ["O", 0.3184, 0.0524, 0.5146], ["O", 0.8222, 0.7778, 0.4072], ["N", 0.5487, 0.0643, 0.2808], ["O", 0.1732, 0.3155, 0.4905], ["Hf", 0.0075, 0.2703, 0.4436], ["Hf", 0.6461, 0.7224, 0.6424], ["O", 0.8794, 0.6257, 0.7707], ["O", 0.5745, 0.0029, 0.3772], ["N", 0.8012, 0.9597, 0.3527], ["O", 0.5369, 0.5124, 0.6445], ["O", 0.0762, 0.248, 0.7977], ["N", 0.3197, 0.7833, 0.6693], ["O", 0.081, 0.4746, 0.5266], ["Ti", 0.901, 0.3825, 0.538], ["Hf", 0.9311, 0.0633, 0.8149], ["Ti", 0.8317, 0.7576, 0.7632], ["Ti", 0.7742, 0.0438, 0.4995], ["N", 0.8414, 0.0075, 0.5565], ["Hf", 0.4296, 0.1694, 0.6831], ["Hf", 0.5121, 0.9482, 0.6587], ["O", 0.6385, 0.4772, 0.8389], ["O", 0.3001, 0.9207, 0.3386], ["O", 0.9202, 0.5484, 0.5031], ["O", 0.0822, 0.1748, 0.3947], ["Hf", 0.1705, 0.7261, 0.3581], ["O", 0.4302, 0.9051, 0.5687], ["O", 0.5121, 0.3398, 0.7304], ["O", 0.6692, 0.5174, 0.497], ["N", 0.6971, 0.9415, 0.6637], ["O", 0.3126, 0.8693, 0.4557], ["O", 0.832, 0.0814, 0.2665], ["O", 0.8933, 0.0421, 0.8875], ["O", 0.9185, 0.7847, 0.5149], ["O", 0.3977, 0.4604, 0.7928], ["O", 0.397, 0.4229, 0.5519], ["O", 0.2372, 0.1383, 0.6905], ["O", 0.2721, 0.6515, 0.3142], ["Ti", 0.113, 0.9548, 0.6636], ["O", 0.0446, 0.8005, 0.7026], ["O", 0.8248, 0.2851, 0.7068], ["Hf", 0.0003, 0.9707, 0.5602], ["O", 0.1012, 0.0378, 0.4953], ["N", 0.3394, 0.0143, 0.6292], ["H", 0.5756, 0.1335, 0.2528], ["H", 0.8426, 0.1252, 0.2345], ["H", 0.1002, 0.9943, 0.2117], ["H", 0.4913, 0.9708, 0.2655], ["H", 0.1401, 0.5745, 0.8015], ["H", 0.4185, 0.6311, 0.9071], ["H", 0.9598, 0.1062, 0.9106], ["H", 0.2522, 0.2902, 0.9175]]}, "definitions": "The barrier for holes is the channel's valence edge less the insulator's, and that for electrons is the insulator's conduction edge less the channel's. By our own rule, the glass's valence edge passes over one filled level for every 20 anions, which in oxides usually puts it 0.2 to 0.7 eV under the highest, and with nitrogen can put it further. Its conduction edge passes over up to as many empty levels that are spread over fewer than ten atoms.", "run_times": ["r²SCAN and HSE06 on the channel in our DFT code, 2 runs (3 to 12 atoms): 24 to 45 s each on 16 vCPUs (AMD EPYC, Intel Xeon).", "melt, quench and vibrations of the glass with PET-MAD, 6 runs (104 atoms): 2,166 to 2,610 s each on 4 vCPUs (AMD EPYC).", "r²SCAN relaxation of the glass in our DFT code, 6 runs (104 atoms): 320 to 1,186 s each on 16 vCPUs (AMD EPYC, Intel Xeon).", "levels of the glass in our DFT code, once with HSE06 and twice with dielectric-dependent PBE0, 6 runs (104 atoms): 427 to 773 s each on 16 vCPUs (AMD EPYC, Intel Xeon).", "melt and quench of the film with PET-MAD, 16 runs (133 atoms): 2,144 to 3,457 s each on 4 vCPUs (AMD EPYC).", "relaxation of the sheet on the film with PET-MAD and D3, 16 runs (169 atoms): 366 to 717 s each on 4 vCPUs (AMD EPYC).", "r²SCAN+rVV10 relaxation of the stack in our DFT code, 16 runs (169 atoms): 132 to 255 s each on 16 vCPUs (AMD EPYC, Intel Xeon)."]}